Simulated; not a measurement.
{"formula": "Sr2MgIn3Sn4", "space_group": "P-4m2", "property": "plasma frequency and Fermi velocity", "method": {"name": "r²SCAN", "program": "The DFT code and BoltzTraP2 26.3.1", "known_error": "In our tests on 28 metals, its plasma frequencies missed the measured ones by 13% in the median and were mostly too high, most of all in the magnets Fe and FeSn, at 1.7 and 2.6 times the measured."}, "notes": ["BoltzTraP2 interpolated the bands from 192 irreducible k-points. The sums over the Fermi surface are at 300 K, without spin–orbit coupling. The plasma frequency is Drude's, unscreened. All electrons are taken to have one mean free path λ, which isn't calculated. Correlations that make electrons heavier are left out.", "The remaining notes are on the crystal's structure and ground state.", "r²SCAN puts grey tin, the reference for Sn, about 0.1 eV per atom too far below white tin, the metal (against the real difference in Mehl et al., arXiv:2010.07168). So a metal's formation energy can be about 0.1 eV too high for each Sn atom, as our fit to measured intermetallics also finds, with a wide scatter. That changes its energy above the hull only where elemental Sn is a competing phase."], "values": {"plasma_frequency_eV": 4.95, "rms_fermi_velocity_1e5_m_per_s": 10.2, "resistivity_times_mean_free_path_1e-16_ohm_m2": 22.4, "lowest_plasma_frequency_eV": 1.58, "highest_plasma_frequency_eV": 5.96, "resistivity_times_mean_free_path_along_best_axis_1e-16_ohm_m2": 16.0, "resistivity_times_mean_free_path_along_worst_axis_1e-16_ohm_m2": 113}, "structure": {"cell": {"a": 5.202, "c": 11.191}, "sites": [["Sr", "2g", 0, 0.5, 0.257], ["Mg", "1a", 0, 0, 0], ["In", "1b", 0.5, 0.5, 0], ["In", "2g", 0, 0.5, 0.6245], ["Sn", "1c", 0.5, 0.5, 0.5], ["Sn", "1d", 0, 0, 0.5], ["Sn", "2g", 0, 0.5, 0.8751]], "relaxed_in": "r²SCAN", "starting_structure": "a calculated one from the Alexandria database"}, "ground_state": {"method": "r²SCAN", "program": "dft", "energy_above_hull_meV_per_atom": 85, "magnetic_order": "none"}, "notes_on_the_results": {"notes": ["The plasma frequency is 5.96 eV in the ab plane and 1.58 along c, with a root mean square of 4.95. On their own k-mesh, these sums have 0.27 states per eV and atom at the Fermi level.", "The resistivity times λ is 16.0 × 10⁻¹⁶ Ω m² in the ab plane and 113 along c, with a harmonic mean of 22.4."]}, "run_times": {"this_property": ["r²SCAN single point with band energies (10 atoms, 144 k-points, bands at 40 k-points): 43 s on 4 vCPUs (Intel Xeon).", "r²SCAN single point with band energies, 4 runs (10 atoms, 144 k-points): from 9 s (bands at 75 k-points) to 74 s (bands at 320 k-points) on 16 vCPUs, summing to 2.2 min.", "BoltzTraP2, band interpolation and Boltzmann transport, 3 runs (10 atoms, 5 bands): from 5 s (192 irreducible k-points) to 6 s (75 irreducible k-points) on 4 vCPUs (AMD EPYC), summing to 17 s.", "Together these used 40 vCPU-minutes."]}}